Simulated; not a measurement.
{"material": "amorphous La₀.₈Al₀.₂O₁.₅ on InGaAs₂", "family": "amorphous insulators on silicon, germanium and other cubic channels", "design": {"channel": "InGaAs2", "host": "La", "guest": "Al", "share": 0.2, "nitrogen": 0}, "what": "one periodic stack of amorphous La₀.₈Al₀.₂O₁.₅ and InGaAs₂(001), with two interfaces", "formula": "Al11Ga24In24La43As40O93", "method": "A stack is periodic, with two abrupt interfaces on InGaAs₂(001), and has no native oxide, interlayer, hydrogen or fixed charge. Both of the channel's faces end in Ga and In. The insulator has just enough extra anions to take the electrons of the faces' cut bonds. The channel is an unstrained, ordered cell of eight atoms, and not a random alloy. The insulator was melted and quenched between the faces by the learned potential PET-MAD, with every mass set to 25 u, under restraints that keep the channel whole, its back bonds free of anions, the anions apart and the film unpolarised. Then r²SCAN relaxed it for up to about eight steps at one k-point, with the channel's inner planes held, and lined up the two sides by the potentials at their atoms. The insulator's edges are medians over 6 cells of the glass alone, which PET-MAD quenched and r²SCAN relaxed. They are from PBE0 with 1/ε∞ of exact exchange, in one snapshot of PET-MAD's zero-point and 300 K vibrations. The channel's edges are HSE06's at r²SCAN's lattice, with the valence edge raised as spin–orbit coupling raises r²SCAN's. The code is our DFT code, but for the channel's lattice and spin–orbit shift and the glass's ε∞, which are VASP's.", "check_against_measurements": {"summary": "This method failed its check, against internal photoemission from one group on 12 channels and photoemission from seven groups on silicon. Between channels, a change in the insulator's conduction edge over the channel's valence edge was 0.68 eV off (root mean square), where 0.5 was allowed and predicting no change gives 0.70. A change of insulator was 0.69 eV off for electrons, against 0.64, and 0.87 for holes, against 0.92. Without silica, both were about twice as far off as predicting no change. Against internal photoemission, the conduction edges of insulators other than silica lay 0.5 eV too low on silicon, on average, and 0.5 eV too high on germanium. Barriers for holes were 0.7 eV too high on average, and Al₂O₃'s and HfO₂'s on silicon 0.9 to 2.3 eV too high. Nine of the alloy channels weren't compared, SiGe among them. The channel's gap, which the barrier for electrons subtracts, is unchecked, as are the density, the permittivity and the bonds.", "properties": {}}, "caveats": ["The potential feels no long-range field, and it sets where the ions near the interface end up, and so the interface's dipole. Melting eight pairs again in r²SCAN moved their mean barriers by up to 0.7 eV, and the standard errors leave that out.", "A stack has a gap if r²SCAN gives it over 0.3 eV at its one k-point. The others are averaged in, and the mean is unsound if they are the majority.", "By our own rule, a cell is partly crystallised if its cations' strongest Bragg peak is over half a perfect crystal's. Glassy ones have 0.15 to 0.4 of it, and some lie between.", "The hybrid's gaps of these glasses can miss those of real films by about 2 eV either way. Silica's is 9.9 eV against a measured 8.9 (Afanas'ev and Stesmans, 2000)."], "this_stack": {"electron_barrier_ev": 3.047, "hole_barrier_ev": 1.92, "r2scan_gap_at_one_k_point_ev": 1.641}, "mean_of_all_stacks": {"electron_barrier_ev": 2.986, "hole_barrier_ev": 1.981, "percent_with_a_gap": 100.0}, "partly_crystallised": false, "strongest_bragg_peak_of_the_cations": 0.223, "mean_atom_of_the_channel_faces": {"bonds_to_insulator_anions": 2.062, "bonds_to_insulator_cations": 0.0, "bonds_along_the_face": 0.0, "share_with_under_four_bonds": 0.0}, "largest_force_left_ev_angstrom": 0.034, "quench_ps": 13.8, "structure_from_learned_potential": {"lattice_angstrom": [[11.782, 0.0, 0.0], [0.0, 11.782, 0.0], [0.0, 0.0, 34.118]], "sites_fractional": [["Ga", 0.0215, 0.0303, 0.442], ["In", 0.2235, 0.2334, 0.428], ["Ga", 0.9857, 0.4883, 0.4296], ["In", 0.2721, 0.7706, 0.4244], ["Ga", 0.4849, 0.9928, 0.428], ["In", 0.7898, 0.2654, 0.438], ["Ga", 0.5278, 0.5087, 0.4325], ["In", 0.7416, 0.7204, 0.4278], ["As", 0.1103, 0.3761, 0.3871], ["As", 0.3818, 0.1307, 0.3875], ["As", 0.1072, 0.8805, 0.3923], ["As", 0.3925, 0.6185, 0.3892], ["As", 0.6233, 0.3614, 0.3932], ["As", 0.896, 0.1254, 0.3918], ["As", 0.6208, 0.8748, 0.3899], ["As", 0.8924, 0.6246, 0.3853], ["Ga", 0.999, 0.2488, 0.3442], ["In", 0.2468, 0.9986, 0.3457], ["Ga", 0.0032, 0.7556, 0.3444], ["In", 0.2511, 0.5012, 0.3452], ["Ga", 0.5019, 0.2525, 0.3454], ["In", 0.7545, 0.0036, 0.3466], ["Ga", 0.5029, 0.7509, 0.3453], ["In", 0.7469, 0.4947, 0.346], ["As", 0.1151, 0.125, 0.3022], ["As", 0.385, 0.375, 0.3022], ["As", 0.1151, 0.625, 0.3022], ["As", 0.385, 0.875, 0.3022], ["As", 0.6151, 0.125, 0.3022], ["As", 0.885, 0.375, 0.3022], ["As", 0.6151, 0.625, 0.3022], ["As", 0.885, 0.875, 0.3022], ["Ga", 0.0, 0.0, 0.259], ["In", 0.25, 0.25, 0.259], ["Ga", 0.0, 0.5, 0.259], ["In", 0.25, 0.75, 0.259], ["Ga", 0.5, 0.0, 0.259], ["In", 0.75, 0.25, 0.259], ["Ga", 0.5, 0.5, 0.259], ["In", 0.75, 0.75, 0.259], ["As", 0.1151, 0.375, 0.2158], ["As", 0.385, 0.125, 0.2158], ["As", 0.1151, 0.875, 0.2158], ["As", 0.385, 0.625, 0.2158], ["As", 0.6151, 0.375, 0.2158], ["As", 0.885, 0.125, 0.2158], ["As", 0.6151, 0.875, 0.2158], ["As", 0.885, 0.625, 0.2158], ["Ga", 0.0, 0.25, 0.1727], ["In", 0.25, 0.0, 0.1727], ["Ga", 0.0, 0.75, 0.1727], ["In", 0.25, 0.5, 0.1727], ["Ga", 0.5, 0.25, 0.1727], ["In", 0.75, 0.0, 0.1727], ["Ga", 0.5, 0.75, 0.1727], ["In", 0.75, 0.5, 0.1727], ["As", 0.1151, 0.125, 0.1295], ["As", 0.385, 0.375, 0.1295], ["As", 0.1151, 0.625, 0.1295], ["As", 0.385, 0.875, 0.1295], ["As", 0.6151, 0.125, 0.1295], ["As", 0.885, 0.375, 0.1295], ["As", 0.6151, 0.625, 0.1295], ["As", 0.885, 0.875, 0.1295], ["Ga", 0.9988, 0.0023, 0.0872], ["In", 0.2584, 0.2445, 0.0869], ["Ga", 0.994, 0.5033, 0.0893], ["In", 0.2551, 0.7493, 0.0871], ["Ga", 0.5024, 0.9965, 0.086], ["In", 0.7543, 0.2489, 0.0846], ["Ga", 0.5055, 0.4958, 0.0859], ["In", 0.7506, 0.7496, 0.086], ["As", 0.11, 0.3735, 0.0505], ["As", 0.3995, 0.1255, 0.0414], ["As", 0.126, 0.8872, 0.0458], ["As", 0.3924, 0.6256, 0.0414], ["As", 0.6258, 0.3795, 0.0399], ["As", 0.8901, 0.1216, 0.0392], ["As", 0.6261, 0.8827, 0.0399], ["As", 0.8763, 0.6131, 0.0443], ["Ga", 0.0165, 0.2507, 0.0022], ["In", 0.2297, 0.0468, 0.0017], ["Ga", 0.0079, 0.7422, 0.0136], ["In", 0.222, 0.5133, 0.0097], ["Ga", 0.5383, 0.2321, 0.9984], ["In", 0.7416, 0.0241, 0.992], ["Ga", 0.5286, 0.7417, 0.9997], ["In", 0.7419, 0.5074, 0.9885], ["O", 0.323, 0.064, 0.6767], ["O", 0.9793, 0.3289, 0.7927], ["O", 0.6312, 0.6448, 0.9768], ["O", 0.6708, 0.4382, 0.9343], ["O", 0.2102, 0.7777, 0.7652], ["La", 0.2238, 0.7628, 0.8336], ["O", 0.2754, 0.5828, 0.6852], ["O", 0.6415, 0.2027, 0.7257], ["O", 0.8618, 0.8113, 0.7559], ["O", 0.9577, 0.9505, 0.4825], ["O", 0.4217, 0.8538, 0.5802], ["La", 0.2869, 0.5289, 0.4975], ["O", 0.9165, 0.8585, 0.635], ["La", 0.3914, 0.4246, 0.8298], ["O", 0.5254, 0.5188, 0.687], ["O", 0.16, 0.6044, 0.6107], ["La", 0.0514, 0.4999, 0.8209], ["O", 0.6189, 0.6192, 0.4526], ["O", 0.1934, 0.4362, 0.5449], ["La", 0.8648, 0.8048, 0.8294], ["O", 0.7464, 0.1283, 0.801], ["O", 0.4206, 0.6625, 0.533], ["O", 0.3712, 0.2047, 0.5467], ["La", 0.4143, 0.0806, 0.829], ["Al", 0.0476, 0.8841, 0.6591], ["O", 0.4665, 0.4524, 0.4779], ["La", 0.734, 0.9707, 0.489], ["O", 0.0481, 0.5562, 0.474], ["O", 0.4584, 0.2935, 0.9579], ["O", 0.6502, 0.9809, 0.7371], ["O", 0.3145, 0.2423, 0.8118], ["O", 0.7865, 0.9653, 0.9359], ["La", 0.2958, 0.2255, 0.7427], ["La", 0.5626, 0.8346, 0.7739], ["O", 0.9883, 0.4851, 0.5852], ["Al", 0.6447, 0.3731, 0.575], ["La", 0.9735, 0.4077, 0.7259], ["Al", 0.7282, 0.1018, 0.7511], ["O", 0.4322, 0.2816, 0.6944], ["O", 0.7053, 0.6808, 0.7905], ["O", 0.0259, 0.7008, 0.8151], ["Al", 0.2421, 0.6806, 0.6472], ["La", 0.2823, 0.9139, 0.7204], ["O", 0.8643, 0.5714, 0.9456], ["O", 0.6017, 0.2482, 0.5462], ["O", 0.1429, 0.1815, 0.9796], ["O", 0.1278, 0.1249, 0.4632], ["O", 0.7056, 0.479, 0.5452], ["La", 0.012, 0.7549, 0.4871], ["Al", 0.1373, 0.4659, 0.5916], ["O", 0.1123, 0.0765, 0.8849], ["La", 0.3057, 0.5996, 0.7496], ["O", 0.1058, 0.1766, 0.717], ["La", 0.164, 0.2308, 0.5284], ["La", 0.0095, 0.9544, 0.5683], ["La", 0.5242, 0.0899, 0.6822], ["O", 0.805, 0.7478, 0.4847], ["O", 0.512, 0.3568, 0.6014], ["O", 0.9789, 0.2985, 0.5207], ["La", 0.5668, 0.3933, 0.7344], ["O", 0.8379, 0.2262, 0.8674], ["O", 0.386, 0.0469, 0.7606], ["O", 0.5471, 0.0679, 0.4694], ["O", 0.5715, 0.9504, 0.838], ["O", 0.3197, 0.9389, 0.8697], ["La", 0.4934, 0.8014, 0.8788], ["O", 0.4568, 0.7805, 0.9528], ["La", 0.2659, 0.7767, 0.9624], ["La", 0.3524, 0.8641, 0.5148], ["O", 0.1984, 0.7308, 0.9048], ["La", 0.635, 0.6599, 0.5212], ["La", 0.7719, 0.2577, 0.6683], ["Al", 0.7773, 0.6876, 0.7445], ["La", 0.0029, 0.1371, 0.8307], ["Al", 0.2447, 0.0282, 0.9023], ["O", 0.7862, 0.3726, 0.7365], ["O", 0.99, 0.7479, 0.5539], ["O", 0.0643, 0.4373, 0.8882], ["Al", 0.4851, 0.2181, 0.5795], ["O", 0.5864, 0.8978, 0.6559], ["O", 0.3235, 0.1488, 0.9109], ["O", 0.3779, 0.4166, 0.7596], ["O", 0.281, 0.3122, 0.4786], ["O", 0.538, 0.1796, 0.8759], ["O", 0.2244, 0.7301, 0.4832], ["Al", 0.013, 0.0649, 0.7339], ["O", 0.8827, 0.596, 0.7265], ["O", 0.1131, 0.9831, 0.6291], ["O", 0.6942, 0.7549, 0.8763], ["O", 0.5973, 0.7122, 0.591], ["O", 0.2099, 0.9591, 0.9473], ["O", 0.8386, 0.4794, 0.8478], ["O", 0.2574, 0.486, 0.9517], ["Al", 0.449, 0.7047, 0.5818], ["La", 0.382, 0.4352, 0.6489], ["La", 0.9158, 0.4695, 0.5214], ["O", 0.7975, 0.0021, 0.5538], ["O", 0.7544, 0.3157, 0.6032], ["O", 0.954, 0.8104, 0.9696], ["La", 0.7758, 0.7527, 0.9383], ["O", 0.3829, 0.6329, 0.6199], ["O", 0.4294, 0.7763, 0.7301], ["La", 0.4773, 0.4944, 0.9387], ["O", 0.7681, 0.1718, 0.4881], ["La", 0.1862, 0.3176, 0.9254], ["O", 0.0533, 0.0309, 0.7817], ["O", 0.2046, 0.9568, 0.549], ["O", 0.9823, 0.3274, 0.9576], ["La", 0.8521, 0.3784, 0.9098], ["O", 0.8638, 0.0913, 0.7266], ["O", 0.8652, 0.4172, 0.4538], ["O", 0.0958, 0.7425, 0.665], ["O", 0.9374, 0.7674, 0.8934], ["O", 0.3777, 0.8956, 0.4478], ["O", 0.2458, 0.5637, 0.8232], ["O", 0.8946, 0.9827, 0.8578], ["O", 0.494, 0.5865, 0.881], ["O", 0.6782, 0.7413, 0.7117], ["O", 0.379, 0.3641, 0.8935], ["La", 0.3094, 0.979, 0.6135], ["La", 0.8334, 0.1979, 0.5532], ["La", 0.9688, 0.6605, 0.6134], ["O", 0.4256, 0.7537, 0.8194], ["La", 0.6644, 0.5721, 0.8461], ["O", 0.0208, 0.1485, 0.5806], ["La", 0.0974, 0.1974, 0.6447], ["O", 0.7241, 0.0805, 0.6528], ["O", 0.4944, 0.0961, 0.6086], ["O", 0.9558, 0.3039, 0.6669], ["O", 0.3064, 0.8188, 0.6571], ["O", 0.1086, 0.5349, 0.753], ["Al", 0.4434, 0.2359, 0.9102], ["La", 0.0457, 0.6133, 0.9226], ["La", 0.4804, 0.2506, 0.4891], ["La", 0.7104, 0.0729, 0.871], ["La", 0.9842, 0.9477, 0.9196], ["La", 0.7788, 0.3253, 0.8041], ["O", 0.6375, 0.146, 0.9713], ["O", 0.6017, 0.864, 0.5224], ["O", 0.0451, 0.9379, 0.7067], ["O", 0.1939, 0.3584, 0.6228], ["La", 0.5151, 0.7172, 0.6709], ["O", 0.593, 0.4219, 0.8074], ["La", 0.6224, 0.9277, 0.5893], ["La", 0.0338, 0.7263, 0.7401], ["La", 0.7757, 0.9146, 0.6876], ["O", 0.122, 0.6526, 0.9889]]}, "structure_after_r2scan": {"lattice_angstrom": [[11.782, 0.0, 0.0], [0.0, 11.782, 0.0], [0.0, 0.0, 34.118]], "sites_fractional": [["Ga", 0.0145, 0.0256, 0.44], ["In", 0.2161, 0.2302, 0.4277], ["Ga", 0.9766, 0.4871, 0.4285], ["In", 0.2665, 0.7682, 0.4238], ["Ga", 0.4769, 0.9914, 0.4267], ["In", 0.7831, 0.2621, 0.4384], ["Ga", 0.5196, 0.5057, 0.4312], ["In", 0.7329, 0.7169, 0.4275], ["As", 0.1053, 0.3752, 0.3868], ["As", 0.377, 0.1318, 0.3863], ["As", 0.1042, 0.8786, 0.3904], ["As", 0.3892, 0.6196, 0.3878], ["As", 0.6195, 0.3597, 0.3923], ["As", 0.8921, 0.1269, 0.3908], ["As", 0.6155, 0.8733, 0.3893], ["As", 0.887, 0.6264, 0.3845], ["Ga", 0.9972, 0.2476, 0.3441], ["In", 0.2452, 0.9969, 0.3456], ["Ga", 0.0016, 0.7538, 0.3441], ["In", 0.2487, 0.499, 0.3455], ["Ga", 0.5003, 0.2515, 0.3453], ["In", 0.7525, 0.0017, 0.3471], ["Ga", 0.501, 0.7497, 0.345], ["In", 0.7447, 0.4926, 0.3464], ["As", 0.1151, 0.125, 0.3022], ["As", 0.385, 0.375, 0.3022], ["As", 0.1151, 0.625, 0.3022], ["As", 0.385, 0.875, 0.3022], ["As", 0.6151, 0.125, 0.3022], ["As", 0.885, 0.375, 0.3022], ["As", 0.6151, 0.625, 0.3022], ["As", 0.885, 0.875, 0.3022], ["Ga", 0.0, 0.0, 0.259], ["In", 0.25, 0.25, 0.259], ["Ga", 0.0, 0.5, 0.259], ["In", 0.25, 0.75, 0.259], ["Ga", 0.5, 0.0, 0.259], ["In", 0.75, 0.25, 0.259], ["Ga", 0.5, 0.5, 0.259], ["In", 0.75, 0.75, 0.259], ["As", 0.1151, 0.375, 0.2158], ["As", 0.385, 0.125, 0.2158], ["As", 0.1151, 0.875, 0.2158], ["As", 0.385, 0.625, 0.2158], ["As", 0.6151, 0.375, 0.2158], ["As", 0.885, 0.125, 0.2158], ["As", 0.6151, 0.875, 0.2158], ["As", 0.885, 0.625, 0.2158], ["Ga", 0.0, 0.25, 0.1727], ["In", 0.25, 0.0, 0.1727], ["Ga", 0.0, 0.75, 0.1727], ["In", 0.25, 0.5, 0.1727], ["Ga", 0.5, 0.25, 0.1727], ["In", 0.75, 0.0, 0.1727], ["Ga", 0.5, 0.75, 0.1727], ["In", 0.75, 0.5, 0.1727], ["As", 0.1151, 0.125, 0.1295], ["As", 0.385, 0.375, 0.1295], ["As", 0.1151, 0.625, 0.1295], ["As", 0.385, 0.875, 0.1295], ["As", 0.6151, 0.125, 0.1295], ["As", 0.885, 0.375, 0.1295], ["As", 0.6151, 0.625, 0.1295], ["As", 0.885, 0.875, 0.1295], ["Ga", 0.9984, 0.0016, 0.0871], ["In", 0.2578, 0.2449, 0.0863], ["Ga", 0.9927, 0.5045, 0.0892], ["In", 0.2535, 0.7502, 0.0868], ["Ga", 0.501, 0.9966, 0.0853], ["In", 0.7531, 0.2485, 0.0845], ["Ga", 0.5041, 0.4964, 0.0857], ["In", 0.7503, 0.7491, 0.0854], ["As", 0.1053, 0.3717, 0.0511], ["As", 0.3947, 0.1228, 0.0406], ["As", 0.1219, 0.8846, 0.0457], ["As", 0.3858, 0.6214, 0.0415], ["As", 0.6223, 0.3781, 0.0406], ["As", 0.8847, 0.1168, 0.0402], ["As", 0.6209, 0.8787, 0.0397], ["As", 0.8719, 0.6085, 0.0442], ["Ga", 0.0083, 0.2482, 0.0037], ["In", 0.2233, 0.0431, 0.0007], ["Ga", 0.999, 0.7426, 0.0133], ["In", 0.2117, 0.5125, 0.0091], ["Ga", 0.5353, 0.2297, 0.9988], ["In", 0.7373, 0.0174, 0.9918], ["Ga", 0.5209, 0.7364, 1.0], ["In", 0.7342, 0.5009, 0.987], ["O", 0.3008, 0.0563, 0.6758], ["O", 0.9664, 0.3185, 0.792], ["O", 0.6226, 0.6385, 0.9776], ["O", 0.6626, 0.4351, 0.9329], ["O", 0.1952, 0.7676, 0.7649], ["La", 0.2128, 0.7519, 0.8332], ["O", 0.2599, 0.5713, 0.6839], ["O", 0.6254, 0.1919, 0.7222], ["O", 0.8455, 0.8014, 0.7575], ["O", 0.9464, 0.9436, 0.4786], ["O", 0.4084, 0.8459, 0.58], ["La", 0.2764, 0.5239, 0.4976], ["O", 0.9003, 0.8435, 0.6346], ["La", 0.3774, 0.4118, 0.8295], ["O", 0.5079, 0.5095, 0.688], ["O", 0.148, 0.5944, 0.6098], ["La", 0.0384, 0.4893, 0.8202], ["O", 0.6104, 0.6153, 0.4515], ["O", 0.1773, 0.4303, 0.5436], ["La", 0.8516, 0.7949, 0.8304], ["O", 0.7208, 0.1239, 0.8], ["O", 0.4106, 0.6557, 0.5326], ["O", 0.3586, 0.1946, 0.5457], ["La", 0.4038, 0.069, 0.8274], ["Al", 0.0302, 0.8719, 0.6592], ["O", 0.4537, 0.4475, 0.475], ["La", 0.7224, 0.9657, 0.4891], ["O", 0.0382, 0.5537, 0.4728], ["O", 0.4555, 0.2882, 0.958], ["O", 0.6336, 0.9731, 0.7365], ["O", 0.2996, 0.2279, 0.8115], ["O", 0.7728, 0.9621, 0.9347], ["La", 0.2769, 0.2154, 0.7426], ["La", 0.5496, 0.8247, 0.7732], ["O", 0.975, 0.4727, 0.5854], ["Al", 0.6306, 0.3682, 0.5736], ["La", 0.956, 0.3963, 0.7251], ["Al", 0.7099, 0.0949, 0.7501], ["O", 0.4134, 0.2727, 0.6937], ["O", 0.6876, 0.6697, 0.7906], ["O", 0.0119, 0.69, 0.8159], ["Al", 0.2283, 0.6706, 0.6465], ["La", 0.2658, 0.9031, 0.72], ["O", 0.8579, 0.5664, 0.9463], ["O", 0.5888, 0.2414, 0.5453], ["O", 0.1344, 0.1787, 0.9815], ["O", 0.1221, 0.1177, 0.4613], ["O", 0.693, 0.474, 0.5437], ["La", 0.003, 0.751, 0.4869], ["Al", 0.1242, 0.456, 0.5911], ["O", 0.1021, 0.0809, 0.8867], ["La", 0.2906, 0.5876, 0.7487], ["O", 0.0878, 0.1678, 0.716], ["La", 0.1512, 0.2251, 0.5287], ["La", 0.9947, 0.944, 0.5688], ["La", 0.5029, 0.0779, 0.6829], ["O", 0.7932, 0.7456, 0.484], ["O", 0.4963, 0.352, 0.5993], ["O", 0.9659, 0.2943, 0.5183], ["La", 0.551, 0.3815, 0.7341], ["O", 0.8266, 0.2175, 0.8665], ["O", 0.3739, 0.0376, 0.7586], ["O", 0.539, 0.0678, 0.4674], ["O", 0.5622, 0.9398, 0.8374], ["O", 0.3038, 0.9352, 0.8692], ["La", 0.4834, 0.7939, 0.8787], ["O", 0.4495, 0.7762, 0.9532], ["La", 0.2571, 0.773, 0.9616], ["La", 0.3433, 0.859, 0.5147], ["O", 0.192, 0.7214, 0.9048], ["La", 0.6241, 0.6581, 0.5212], ["La", 0.7572, 0.2415, 0.6664], ["Al", 0.7621, 0.6782, 0.7453], ["La", 0.9947, 0.132, 0.8308], ["Al", 0.2327, 0.0245, 0.9027], ["O", 0.7697, 0.3597, 0.7364], ["O", 0.9725, 0.7356, 0.5524], ["O", 0.0527, 0.423, 0.8881], ["Al", 0.4718, 0.2112, 0.5788], ["O", 0.5677, 0.8916, 0.6562], ["O", 0.3142, 0.1391, 0.9162], ["O", 0.3611, 0.4052, 0.76], ["O", 0.2705, 0.3069, 0.4783], ["O", 0.5238, 0.1678, 0.8763], ["O", 0.2172, 0.7241, 0.4812], ["Al", 0.9958, 0.0565, 0.7335], ["O", 0.8662, 0.5856, 0.7276], ["O", 0.0946, 0.9709, 0.6289], ["O", 0.6839, 0.7463, 0.8769], ["O", 0.5857, 0.7068, 0.5904], ["O", 0.1939, 0.9536, 0.9471], ["O", 0.827, 0.4715, 0.8482], ["O", 0.2446, 0.479, 0.9516], ["Al", 0.4374, 0.6977, 0.5817], ["La", 0.3676, 0.4252, 0.6486], ["La", 0.9063, 0.4663, 0.5211], ["O", 0.7878, 0.9966, 0.553], ["O", 0.7382, 0.3092, 0.6023], ["O", 0.9332, 0.8197, 0.9734], ["La", 0.7665, 0.7465, 0.9388], ["O", 0.3704, 0.625, 0.6193], ["O", 0.4141, 0.7676, 0.7293], ["La", 0.4652, 0.4871, 0.9383], ["O", 0.7603, 0.1664, 0.4872], ["La", 0.175, 0.3066, 0.9258], ["O", 0.043, 0.0274, 0.7808], ["O", 0.1917, 0.9442, 0.5484], ["O", 0.9687, 0.3213, 0.9593], ["La", 0.8428, 0.369, 0.9093], ["O", 0.8464, 0.0823, 0.7266], ["O", 0.8549, 0.4166, 0.4515], ["O", 0.0815, 0.7315, 0.6651], ["O", 0.93, 0.7612, 0.8953], ["O", 0.3701, 0.8947, 0.4465], ["O", 0.233, 0.5531, 0.8223], ["O", 0.8857, 0.975, 0.8571], ["O", 0.4808, 0.5785, 0.8812], ["O", 0.6649, 0.7329, 0.7118], ["O", 0.3659, 0.3525, 0.8942], ["La", 0.2933, 0.9692, 0.6131], ["La", 0.8236, 0.1933, 0.5531], ["La", 0.9566, 0.6504, 0.6134], ["O", 0.4125, 0.7478, 0.8197], ["La", 0.6511, 0.5619, 0.8467], ["O", 0.0121, 0.1399, 0.5781], ["La", 0.0853, 0.1867, 0.6446], ["O", 0.7189, 0.0635, 0.6485], ["O", 0.4805, 0.09, 0.6085], ["O", 0.941, 0.2922, 0.6655], ["O", 0.2897, 0.8099, 0.656], ["O", 0.0924, 0.5239, 0.7522], ["Al", 0.4329, 0.2261, 0.9112], ["La", 0.0391, 0.6018, 0.9214], ["La", 0.4679, 0.2451, 0.489], ["La", 0.6981, 0.0643, 0.87], ["La", 0.9725, 0.9437, 0.9195], ["La", 0.7654, 0.3169, 0.804], ["O", 0.6399, 0.147, 0.9735], ["O", 0.5866, 0.8612, 0.5217], ["O", 0.0216, 0.9276, 0.7063], ["O", 0.1818, 0.3458, 0.6205], ["La", 0.5016, 0.7075, 0.6708], ["O", 0.5774, 0.4134, 0.8071], ["La", 0.6111, 0.9255, 0.5909], ["La", 0.0178, 0.7149, 0.7407], ["La", 0.7628, 0.9054, 0.6882], ["O", 0.1107, 0.6512, 0.9878]]}, "definitions": "The barrier for holes is the channel's valence edge less the insulator's, and that for electrons is the insulator's conduction edge less the channel's. By our own rule, the glass's valence edge passes over one filled level for every 20 anions, which in oxides usually puts it 0.2 to 0.7 eV under the highest, and with nitrogen can put it further. Its conduction edge passes over up to as many empty levels that are spread over fewer than ten atoms.", "run_times": ["r²SCAN and HSE06 on the channel's crystal in our DFT code (8 atoms): 279 s on 16 vCPUs (AMD EPYC).", "melt, quench and vibrations of the glass with PET-MAD, 6 runs (100 atoms): 1,351 to 2,062 s each on 4 vCPUs (AMD EPYC).", "r²SCAN relaxation of the glass in our DFT code, 6 runs (100 atoms): 191 to 629 s each on 16 vCPUs (AMD EPYC, Intel Xeon).", "levels of the glass in our DFT code, once with HSE06 and twice with dielectric-dependent PBE0, 6 runs (100 atoms): 270 to 634 s each on 16 vCPUs (AMD EPYC, Intel Xeon).", "melt and quench of the insulator on the channel with PET-MAD, 10 runs (235 atoms): 1,203 to 5,766 s each on 16 vCPUs (AMD EPYC).", "r²SCAN relaxation of the stack in our DFT code, 10 runs (235 atoms): 320 to 634 s each on 16 vCPUs (AMD EPYC, Intel Xeon)."]}